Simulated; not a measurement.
{"formula": "Y2Te3", "space_group": "C2/m", "property": "lattice thermal conductivity", "of": {"temperature_K": 600}, "method": {"name": "the phonons' Boltzmann equation with three-phonon, four-phonon and isotope scattering, and wave-like tunnelling between branches, on forces from r²SCAN+rVV10", "program": "The DFT code, phono3py 4.13 and FourPhonon 1.3, with our own scripts for the force constants", "known_error": "In our test of r²SCAN near 300 K on 44 crystals that are bonded in three dimensions, it lay typically 13% above single crystals' measured values and 50% above polycrystals', and one in ten was off by a factor of 2."}, "notes": ["The conductivity is a mean over directions, for the perfect lattice as it is at 0 K, whether or not that survives to this temperature.", "The force constants were fitted to the forces in 142 randomly displaced supercells, with Born charges found by perturbation theory with r²SCAN.", "The strongest bonds set the cubic forces' share, which says little of a loosely held atom.", "The carriers' medians are weighted by the heat that each mode carries, and that of the free path needn't be the product of the other two. These medians follow whichever modes still carry the heat, so more scattering can raise them.", "Branches are counted from the lowest at each wavevector.", "The phonons' mesh has 810 wavevectors, and a listed mode's share of the heat is that of all its equivalent wavevectors together. The modes nearest Γ also stand for the longer waves that the mesh misses, so their shares, and those of the lowest frequencies, depend on the mesh.", "Tunnelling between branches is in the conductivity, and is left out of the shares of the heat and of the medians.", "An element's sites are numbered in the order in which the structure lists them.", "Wavevectors q are in the reciprocal axes of the conventional cell.", "The values leave out spin–orbit coupling.", "The remaining notes are on the crystal's structure and ground state.", "Without spin–orbit coupling, a narrow gap in r²SCAN+rVV10 of a compound of Sb, Te, Hg or Tl can be too wide as well as too narrow.", "With spin–orbit coupling a gap in r²SCAN+rVV10 is usually too narrow, so it needn't be nearer the real one than the gap without."], "structure": {"cell": {"a": 7.514, "b": 13.009, "c": 7.502, "beta": 109.52}, "sites": [["Y", "2a", 0, 0, 0], ["Y", "2d", 0, 0.5, 0.5], ["Y", "4g", 0, 0.334, 0], ["Te", "4i", 0.2488, 0, 0.7458], ["Te", "8j", 0.2493, 0.3335, 0.7486]], "relaxed_in": "r²SCAN+rVV10", "starting_structure": "a calculated one from the Alexandria database"}, "values": {"conductivity_W_per_m_K": 1.6, "conductivity_by_axis_W_per_m_K": {"a": 1.8, "b": 1.6, "c": 1.5}, "principal_conductivities_W_per_m_K": [1.4, 1.6, 1.8], "isotopically_pure_conductivity_W_per_m_K": 1.6, "conductivity_in_100_nm_grains_W_per_m_K": 1.2, "conductivity_by_axis_within_one_100_nm_grain_W_per_m_K": {"a": 1.3, "b": 1.2, "c": 1.1}, "frequency_below_which_heat_is_carried_in_100_nm_grains_cm-1": {"50%": 40, "90%": 115}, "percent_of_heat_by_the_lowest_three_branches_in_100_nm_grains": 67, "lattice_thermal_diffusivity_mm2_per_s": 1.4, "isochoric_heat_capacity_MJ_per_m3_K": 1.19, "heat_carriers": {"median_free_path_nm": 25, "median_speed_km_per_s": 1.7, "median_lifetime_ps": 12, "percent_of_heat_capacity_that_carries_half_the_heat": 1.2}, "frequency_below_which_heat_is_carried_cm-1": {"50%": 34, "90%": 99}, "percent_of_heat_by_frequency_cm-1": {"0 to 20": 26, "20 to 40": 37, "40 to 60": 16, "60 to 80": 8, "80 to 100": 3, "100 to 120": 4, "120 to 140": 2, "over 140": 4}, "percent_of_heat_by_branch": {"1": 31, "2": 22, "3": 23, "4": 2, "5": 1, "6": 3, "7 to 30": 19}, "modes_that_carry_the_most_heat": [{"branch": 1, "at": "q = (0, 1/5, 0)", "equivalent_wavevectors": 2, "frequency_cm-1": 9, "speed_km_per_s": 1.8, "lifetime_ps": 220, "percent_of_heat": 2.8}, {"branch": 3, "at": "q = (1/9, 0, 0)", "equivalent_wavevectors": 2, "frequency_cm-1": 18, "speed_km_per_s": 3.4, "lifetime_ps": 64, "percent_of_heat": 2.7}, {"branch": 2, "at": "q = (1/9, 0, −1/9)", "equivalent_wavevectors": 2, "frequency_cm-1": 12, "speed_km_per_s": 1.8, "lifetime_ps": 190, "percent_of_heat": 2.4}, {"branch": 3, "at": "q = (0, 0, 1/9)", "equivalent_wavevectors": 2, "frequency_cm-1": 17, "speed_km_per_s": 3.3, "lifetime_ps": 59, "percent_of_heat": 2.3}, {"branch": 1, "at": "q = (0, 1/5, 1/9)", "equivalent_wavevectors": 4, "frequency_cm-1": 14, "speed_km_per_s": 1.9, "lifetime_ps": 88, "percent_of_heat": 2.0}, {"branch": 1, "at": "q = (1/9, 0, −1/9)", "equivalent_wavevectors": 2, "frequency_cm-1": 11, "speed_km_per_s": 1.8, "lifetime_ps": 160, "percent_of_heat": 1.9}, {"branch": 3, "at": "q = (0, 1/5, 0)", "equivalent_wavevectors": 2, "frequency_cm-1": 19, "speed_km_per_s": 3.6, "lifetime_ps": 36, "percent_of_heat": 1.7}, {"branch": 1, "at": "q = (1/9, 1/5, 0)", "equivalent_wavevectors": 4, "frequency_cm-1": 14, "speed_km_per_s": 1.9, "lifetime_ps": 69, "percent_of_heat": 1.6}], "heat_capacity_weighted_anharmonic_linewidth_percent_of_frequency": 2.4, "cubic_forces_at_classical_thermal_displacements_percent_of_harmonic": 26, "four_phonon_percent_of_heat_carrying_phonons_scattering": 10, "tunnelling_percent_of_conductivity": 10}, "ground_state": {"method": "r²SCAN+rVV10", "program": "dft", "energy_above_hull_meV_per_atom": 0, "magnetic_order": "none"}, "notes_on_the_results": {"notes": ["The direction of the lowest principal value lies 16° from the normal to a and b.", "The conductivity would be 11% higher without four-phonon scattering, and unchanged in the relaxation-time approximation.", "Our own correction for the longest sound waves, which phono3py's mesh samples poorly, gives 11% of the conductivity.", "The grains' walls are taken to scatter every phonon. The conductivity in grains includes 0.16 W/(m K) of tunnelling, which was calculated again with the walls' scattering added to the modes' widths. The values by axis within one grain include tunnelling.", "Tunnelling isn't calculated again for the mean values without four-phonon scattering and with one isotope of each element, but is held at 0.16 W/(m K).", "By the fitted force constants, the lowest optical mode at Γ is 59 cm⁻¹, with 68% of its kinetic energy on Te (49% on Te2 and 19% on Te1) and 32% on Y (19% on Y1); and the lowest mode of the waves that double the cell, at q = (1/2, 1/2, 1/2), is 35 cm⁻¹, with 66% of its kinetic energy on Te (48% on Te2 and 18% on Te1) and 34% on Y (16% on Y1 and 11% on Y2). Under 40 cm⁻¹ the fit can be off by tens of cm⁻¹, and can hide a weak instability. A mode can be low because its atoms are heavy, so these shares needn't show which atom is held most loosely.", "A separate calculation of its harmonic spectrum, by frozen waves, found no imaginary mode at its own wavevectors."]}, "run_times": {"this_property": ["Drawing of randomly displaced supercells: 1 s on 4 vCPUs (Intel Xeon).", "r²SCAN+rVV10 single point, 146 runs: from 7 s (30 atoms, 6 k-points) to 39 s (50 atoms, 12 k-points) on 16 vCPUs, summing to 35 min.", "r²SCAN DFPT permittivity and Born charges with their ground state (10 atoms, 40 k-points, 192-point k-mesh for the density and further k-points of its own for the field's response): 89 s on 16 vCPUs (AMD EPYC).", "phono3py and FourPhonon, phonon Boltzmann transport with three-phonon scattering and randomly sampled four-phonon processes, after a fit of force constants to given forces (10 atoms, 810 three-phonon q-points): 9.4 min on 16 vCPUs (AMD EPYC).", "Together these used 12 vCPU-hours."]}}